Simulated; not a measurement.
{"material": "amorphous Al₂Mg₂O₅ on 4H-SiC", "family": "amorphous insulators on GaN and silicon carbide", "design": {"channel": "4H-SiC", "host": "Al", "guest": "Mg", "share": 0.5, "nitrogen": 0}, "what": "band alignment of amorphous Al₂Mg₂O₅ on 4H-SiC(0001)", "method": "The line-up is the mean of 10 stacks in r²SCAN, and the insulator's edges are the median of 6 vibrating cells in dielectric-dependent PBE0. All were quenched with the learned potential PET-MAD. The channel's edges are HSE06's, with spin–orbit coupling. The code is our DFT code, but for the channel's lattice and spin–orbit shift and the permittivity, which are VASP's. The interfaces are abrupt, with no interlayer. A stack has a gap if r²SCAN gives it over 0.3 eV at its one k-point. The others are averaged in, and the barriers are unsound if they are the majority. The optical permittivity is from r²SCAN in VASP.", "check_against_measurements": {"summary": "Barriers for holes were compared with 18 photoemission values from three groups, mostly of simple oxides on GaN. A change of insulator within one group's values was 0.63 eV off, against 1.03 eV for predicting no change, but among the metal oxides alone it was hardly better than predicting no change. Barriers for electrons failed the same check (1.6 eV off, no better than no change), and oxynitrides, the interface's own dipole and the other properties are unchecked.", "properties": {"barrier for holes": {"bar": "missed, with an error in a change of 0.63 eV, where 0.5 was allowed and predicting no change gives 1.03", "least_change_taken_as_resolved": "0.65 eV"}}, "failed": {"barrier for electrons": "an error in a change of 1.63 eV, against a bar of 0.50 and 1.60 for predicting no change"}}, "known_limit": "Against 12 measured cases on GaN and SiC, ten of this method's conduction edges were within about 0.8 eV, as often high as low. MgO's was about 3 eV too low, and that of an oxide of Al and Ti 1.5 eV too high. So a change in the barrier for electrons between insulators was no better than predicting none.", "caveats": ["By our own rule, a cell is partly crystallised if its cations' strongest Bragg peak is over half a perfect crystal's. Glassy ones have 0.15 to 0.4 of it, and some lie between.", "The hybrid's gaps of these glasses can miss those of real films by about 2 eV either way. Silica's is 9.9 eV against a measured 8.9 (Afanas'ev and Stesmans, 2000), and MgO's barriers on GaN are 2.3 eV for holes and 0.1 for electrons, against a measured 1.2 and 2.8 (Supardan and colleagues, 2019)."], "against_photoemission": "This very pair wasn't compared. In the check's Al₂O₃ on 4H-SiC, the insulator's conduction edge over the channel's valence edge is 0.82 eV below one group's measured value, and the barrier for holes is 0.71 eV above one group's measured value. In the check's Al₂Hf₂O₇ on 4H-SiC, the insulator's conduction edge over the channel's valence edge is 0.24 eV below one group's measured value, and the barrier for holes is 1.01 eV above one group's measured value. This design may miss by another amount.", "percent_of_stacks_with_a_gap": 100.0, "channel_gap_ev": 3.137, "values": {"electron_barrier_ev": 0.59, "hole_barrier_ev": 2.863, "insulator_gap_ev": 6.591, "density_g_cm3": 2.834, "optical_permittivity": 2.681}, "standard_errors_of_sampling": {"electron_barrier_ev": 0.132, "hole_barrier_ev": 0.14, "insulator_gap_ev": 0.078, "density_g_cm3": 0.048, "optical_permittivity": 0.031}, "partly_crystallised_but_counted_with_the_rest": {"stacks": "0 of 10", "cells_of_the_glass": "0 of 6"}, "definitions": "The barrier for holes is the channel's valence edge less the insulator's, and that for electrons is the insulator's conduction edge less the channel's. By our own rule, the glass's valence edge passes over one filled level for every 20 anions, which in oxides usually puts it 0.2 to 0.7 eV under the highest, and with nitrogen can put it further. Its conduction edge passes over up to as many empty levels that are spread over fewer than ten atoms.", "run_times": ["r²SCAN and HSE06 on the channel's crystal in our DFT code (8 atoms): 8 s on 16 vCPUs (Intel Xeon).", "melt, quench and vibrations of the glass with PET-MAD, 6 runs (126 atoms): 1,269 to 2,663 s each on 4 vCPUs (AMD EPYC, Intel Xeon).", "r²SCAN relaxation of the glass in our DFT code, 6 runs (126 atoms): 90 to 244 s each on 16 vCPUs (AMD EPYC, Intel Xeon).", "levels of the glass in our DFT code, once with HSE06 and twice with dielectric-dependent PBE0, 6 runs (126 atoms): 185 to 324 s each on 16 vCPUs (AMD EPYC).", "melt and quench of the insulator on the channel with PET-MAD, 10 runs (297 atoms): 968 to 2,097 s each on 16 vCPUs (AMD EPYC, Intel Xeon).", "r²SCAN relaxation of the stack in our DFT code, 10 runs (393 atoms): 152 to 564 s each on 16 vCPUs (AMD EPYC, Intel Xeon)."]}